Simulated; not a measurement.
{"formula": "CoGa2Se4", "space_group": "I-4", "property": "lattice thermal conductivity", "of": {"temperature_K": 600}, "method": {"name": "the phonons' Boltzmann equation with three-phonon, four-phonon and isotope scattering but none by spins, and wave-like tunnelling between branches, on forces from r²SCAN", "program": "The DFT code, phono3py 4.13 and FourPhonon 1.3, with our own scripts for the force constants", "known_error": "In our test of r²SCAN near 300 K on 44 crystals that are bonded in three dimensions, it lay typically 13% above single crystals' measured values and 50% above polycrystals', and one in ten was off by a factor of 2. None of those was a metal or a magnet, or held hydrogen."}, "notes": ["The crystal is taken as perfectly ordered, and any mixing of its elements on one kind of site, as in a solid solution, would usually lower the conductivity, and greatly if their masses differ widely.", "The conductivity is a mean over directions, for the perfect lattice as it is at 0 K, whether or not that survives to this temperature.", "The force constants were fitted to the forces in 100 randomly displaced supercells, with Born charges found by perturbation theory with PBEsol+U, on the crystal as relaxed in that, with a U of 3.32 eV on Co.", "The strongest bonds set the cubic forces' share, which says little of a loosely held atom.", "The carriers' medians are weighted by the heat that each mode carries, and that of the free path needn't be the product of the other two. These medians follow whichever modes still carry the heat, so more scattering can raise them.", "Branches are counted from the lowest at each wavevector.", "The phonons' mesh has 1,694 wavevectors, and a listed mode's share of the heat is that of all its equivalent wavevectors together. The modes nearest Γ also stand for the longer waves that the mesh misses, so their shares, and those of the lowest frequencies, depend on the mesh.", "Tunnelling between branches is in the conductivity, and is left out of the shares of the heat and of the medians.", "An element's sites are numbered in the order in which the structure lists them.", "The heat capacity and the diffusivity too are the vibrations' alone.", "Wavevectors q are in the reciprocal axes of the conventional cell.", "The remaining notes are on the crystal's structure and ground state.", "r²SCAN can choose the wrong magnetic order, or give one to a crystal that really has none."], "caution": "The crystal's structure or ground state is in some doubt; see the notes after the results.", "values": {"conductivity_W_per_m_K": 4.6, "conductivity_by_axis_W_per_m_K": {"a": 4.2, "b": 4.2, "c": 5.3}, "isotopically_pure_conductivity_W_per_m_K": 4.6, "conductivity_in_100_nm_grains_W_per_m_K": 2.9, "conductivity_by_axis_within_one_100_nm_grain_W_per_m_K": {"a": 2.6, "b": 2.6, "c": 3.4}, "frequency_below_which_heat_is_carried_in_100_nm_grains_cm-1": {"50%": 49, "90%": 93}, "percent_of_heat_by_the_lowest_three_branches_in_100_nm_grains": 80, "lattice_thermal_diffusivity_mm2_per_s": 2.7, "isochoric_heat_capacity_MJ_per_m3_K": 1.71, "heat_carriers": {"median_free_path_nm": 53, "median_speed_km_per_s": 2.1, "median_lifetime_ps": 24, "percent_of_heat_capacity_that_carries_half_the_heat": 1.3}, "frequency_below_which_heat_is_carried_cm-1": {"50%": 41, "90%": 82}, "percent_of_heat_by_frequency_cm-1": {"0 to 20": 16, "20 to 30": 13, "30 to 40": 18, "40 to 50": 19, "50 to 60": 13, "60 to 70": 6, "70 to 80": 4, "80 to 90": 3, "90 to 100": 3, "over 100": 4}, "percent_of_heat_by_branch": {"1": 36, "2": 27, "3": 24, "4": 3, "5": 2, "6": 3, "7 to 21": 6}, "modes_that_carry_the_most_heat": [{"branch": 3, "at": "q = (1/11, 0, 1/7)", "equivalent_wavevectors": 8, "frequency_cm-1": 28, "speed_km_per_s": 3.9, "lifetime_ps": 47, "percent_of_heat": 3.0}, {"branch": 3, "at": "q = (1/11, 0, 0)", "equivalent_wavevectors": 4, "frequency_cm-1": 19, "speed_km_per_s": 3.4, "lifetime_ps": 90, "percent_of_heat": 2.8}, {"branch": 1, "at": "q = (1/11, 0, 1/7)", "equivalent_wavevectors": 8, "frequency_cm-1": 13, "speed_km_per_s": 1.9, "lifetime_ps": 160, "percent_of_heat": 2.3}, {"branch": 2, "at": "q = (1/11, 0, 0)", "equivalent_wavevectors": 4, "frequency_cm-1": 15, "speed_km_per_s": 2.6, "lifetime_ps": 96, "percent_of_heat": 1.7}, {"branch": 3, "at": "q = (0, 0, 1/7)", "equivalent_wavevectors": 2, "frequency_cm-1": 16, "speed_km_per_s": 3.7, "lifetime_ps": 130, "percent_of_heat": 1.7}, {"branch": 1, "at": "q = (1/11, 0, 0)", "equivalent_wavevectors": 4, "frequency_cm-1": 14, "speed_km_per_s": 2.6, "lifetime_ps": 93, "percent_of_heat": 1.6}, {"branch": 3, "at": "q = (1/11, 1/11, 1/7)", "equivalent_wavevectors": 8, "frequency_cm-1": 37, "speed_km_per_s": 3.9, "lifetime_ps": 25, "percent_of_heat": 1.4}, {"branch": 2, "at": "q = (1/11, 0, 1/7)", "equivalent_wavevectors": 8, "frequency_cm-1": 19, "speed_km_per_s": 2.7, "lifetime_ps": 45, "percent_of_heat": 1.3}], "heat_capacity_weighted_anharmonic_linewidth_percent_of_frequency": 1.5, "cubic_forces_at_classical_thermal_displacements_percent_of_harmonic": 26, "four_phonon_percent_of_heat_carrying_phonons_scattering": 13, "tunnelling_percent_of_conductivity": 2}, "structure": {"cell": {"a": 5.534, "c": 10.927}, "sites": [["Co", "2a", 0, 0, 0], ["Ga", "2b", 0, 0, 0.5], ["Ga", "2c", 0, 0.5, 0.25], ["Se", "8g", 0.2387, 0.2596, 0.8698]], "relaxed_in": "r²SCAN", "starting_structure": "a calculated one from the Alexandria database"}, "ground_state": {"method": "r²SCAN", "program": "dft", "energy_above_hull_meV_per_atom": 0, "magnetic_order": "antiferromagnetic"}, "notes_on_the_results": {"notes": ["The forces are those of the antiferromagnetic state that was calculated, at 0 K. Its spins then have less symmetry than the crystal, so the fit averages the force constants over their domains, and misses the harmonic forces by 1.0%. Heat that the spins carry is left out, and so is their scattering of phonons. That scattering would lower the lattice's part, above all where the spins are disordered. In our test at 300 K, MnF₂, MnO and MnTe, and NiO and Fe₂O₃ with a U, came out at 0.7 to 1.4 times their measured conductivities, but Cr₂O₃ at 3.4 times.", "The conductivity would be 16% higher without four-phonon scattering, and 1% lower in the relaxation-time approximation.", "Our own correction for the longest sound waves, which phono3py's mesh samples poorly, gives 9% of the conductivity.", "The grains' walls are taken to scatter every phonon. The conductivity in grains includes 0.10 W/(m K) of tunnelling, which was calculated again with the walls' scattering added to the modes' widths. The values by axis within one grain include tunnelling.", "By the fitted force constants, the lowest optical mode at Γ is 88 cm⁻¹, moving the atoms mostly perpendicular to c, with 68% of its kinetic energy on Se, 22% on Ga (11% on Ga1 and 10% on Ga2) and 11% on Co; and the lowest mode of the waves that double the cell, at q = (1/2, 1/2, 0), is 50 cm⁻¹, with 56% of its kinetic energy on Se, 34% on Ga (21% on Ga2 and 13% on Ga1) and 10% on Co. A mode can be low because its atoms are heavy, so these shares needn't show which atom is held most loosely.", "A separate calculation of its harmonic spectrum, by frozen waves, found no imaginary mode at its own wavevectors.", "The remaining notes are on the crystal's structure and ground state.", "Without a U, the gap in r²SCAN of a compound with moments on an open d shell can be several times too narrow."]}, "run_times": {"this_property": ["Drawing of randomly displaced supercells: 2 s on 4 vCPUs (AMD EPYC).", "r²SCAN single point, 104 runs (spin-polarised): from 18 s (42 atoms, 2×2×2 k-mesh) to 1.9 min (70 atoms, 2×2×2 k-mesh) on 16 vCPUs (AMD EPYC), summing to 82 min.", "PBEsol+U single point, 4 runs (14 atoms, spin-polarised): from 15 s (18 k-points, light settings) to 27 s (32 k-points) on 4 vCPUs (AMD EPYC), summing to 83 s.", "PBEsol+U single point (14 atoms, 126 k-points, spin-polarised): 26 s on 16 vCPUs (AMD EPYC).", "PBEsol+U search for the lowest filling of the orbitals, 2 runs (14 atoms, 12 k-points, spin-polarised, light settings): 27 to 30 s each on 4 vCPUs (AMD EPYC).", "PBEsol+U relaxation (14 atoms, 32 k-points, spin-polarised, 5 steps): 19 s on 16 vCPUs (AMD EPYC).", "PBEsol+U single point with band energies, 2 runs (14 atoms, 126 k-points, spin-polarised): 30 s (bands at 30 k-points) and 77 s (bands at 132 k-points) on 16 vCPUs (AMD EPYC).", "PBEsol+U DFPT permittivity and Born charges with their ground state (14 atoms, 80 k-points, further k-points of its own for the field's response, spin-polarised): 3.1 min on 16 vCPUs (AMD EPYC).", "phono3py and FourPhonon, phonon Boltzmann transport with three-phonon scattering and randomly sampled four-phonon processes, after a fit of force constants to given forces (7 atoms, 1,694 three-phonon q-points): 5.4 min on 16 vCPUs (AMD EPYC).", "Together these used 25 vCPU-hours."]}}